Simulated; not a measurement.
{"material": "amorphous Si₅₃Mg₄₇ oxynitride with 41% N", "nominal_atomic_percent": {"Mg": 20.71, "N": 22.94, "O": 33.01, "Si": 23.35}, "how_its_cells_were_made": "The learned potential PET-MAD-S 1.6 cooled 6 melts of about 101 atoms (starting temperature 3500 to 4100 K) at 77 to 90 K/ps, with its pressure corrected to DFT's, to 45% of their starting temperature, and then to 300 K in a few ps. VASP, in r²SCAN+rVV10 without spin, then relaxed each glass's atoms and volume at 0 K. Springs kept the hot anions from pairing. So fast a quench leaves more disorder than a real glass has, and the composition may really crystallise or unmix.", "cell": "Number 5 of 6. One cell's values scatter about the glass's.", "atoms_in_the_cell": {"Mg": 22, "N": 24, "O": 34, "Si": 24}, "structure": {"method": "A learned potential's quench, last relaxed in r²SCAN+rVV10 by our DFT code.", "cubic_cell_side_angstrom": 10.533, "positions_angstrom": {"Mg": [[4.77, 5.3, 4.59], [4.85, 2.46, 9.93], [8.17, 9.65, 6.32], [1.59, 2.05, 4.79], [0.8, 9.87, 1.56], [2.52, 10.01, 6.7], [5.9, 5.36, 1.85], [4.04, 5.25, 9.17], [7.25, 0.66, 0.77], [0.25, 7.36, 3.92], [5.59, 2.17, 2.78], [8.16, 1.75, 5.42], [6.21, 10.1, 3.53], [7.52, 6.93, 4.67], [6.93, 4.19, 7.33], [9.9, 9.14, 9.37], [0.46, 4.83, 0.42], [1.25, 6.97, 7.8], [1.46, 3.35, 8.02], [1.69, 1.91, 1.61], [5.45, 7.8, 7.29], [1.78, 5.31, 2.92]], "N": [[8.77, 10.47, 8.14], [4.44, 8.68, 1.23], [3.56, 7.14, 9.65], [8.13, 7.1, 9.29], [1.8, 10.49, 4.84], [6.26, 6.85, 0.34], [1.3, 8.84, 10.41], [0.73, 0.88, 0.01], [2.18, 6.35, 4.6], [3.41, 8.57, 3.85], [7.63, 5.35, 3.17], [8.31, 9.29, 0.78], [3.72, 3.44, 8.5], [0.81, 4.99, 6.72], [8.62, 2.02, 9.95], [3.58, 0.04, 9.87], [4.53, 0.59, 4.29], [2.69, 0.08, 2.14], [10.17, 9.27, 3.2], [1.1, 10.21, 8.06], [6.19, 0.94, 9.24], [4.57, 10.21, 7.11], [9.14, 4.22, 1.05], [9.79, 0.38, 5.67]], "O": [[6.77, 0.24, 5.56], [0.39, 1.39, 3.24], [8.76, 6.87, 1.37], [9.52, 6.53, 5.18], [3.72, 2.27, 1.02], [10.46, 1.98, 7.97], [5.46, 0.43, 1.65], [4.72, 7.04, 5.65], [2.49, 8.03, 6.61], [4.51, 3.9, 2.93], [7.51, 8.54, 3.54], [5.82, 5.91, 8.23], [1.14, 6.25, 9.82], [6.58, 4.94, 5.47], [3.53, 4.46, 5.96], [5.1, 2.3, 6.32], [10.04, 7.86, 7.68], [1.57, 3.87, 4.29], [7.06, 2.71, 4.08], [7.9, 0.39, 2.75], [2.08, 4.06, 1.53], [5.57, 8.82, 9.15], [10.49, 5.79, 2.69], [4.56, 4.67, 0.46], [0.61, 3.42, 9.75], [2.39, 7.0, 1.67], [8.69, 5.47, 7.33], [7.68, 2.37, 7.33], [6.65, 2.83, 1.06], [4.72, 6.47, 2.91], [2.38, 2.24, 6.54], [7.23, 4.38, 9.59], [7.5, 7.8, 6.66], [9.01, 3.92, 5.24]], "Si": [[7.86, 7.73, 0.37], [3.11, 10.28, 3.77], [6.85, 5.97, 9.48], [2.11, 7.35, 10.52], [0.2, 0.06, 4.22], [8.63, 7.11, 7.68], [1.78, 10.32, 9.62], [10.27, 0.44, 7.36], [3.76, 3.04, 6.9], [7.56, 4.19, 4.38], [5.2, 0.69, 5.86], [3.21, 7.54, 5.23], [4.9, 7.86, 10.36], [8.54, 9.43, 2.56], [8.99, 5.46, 2.15], [4.97, 10.38, 8.77], [3.69, 3.79, 1.49], [7.96, 3.38, 0.26], [1.98, 4.9, 5.46], [3.77, 7.68, 2.45], [10.35, 2.03, 9.68], [4.01, 10.38, 1.09], [7.75, 1.28, 8.56], [9.76, 5.18, 6.06]]}}, "density": {"method": "The volume that VASP's r²SCAN+rVV10 gave after the learned potential's quench.", "known_error": "It was 4% from the measured density (root mean square) in 45 oxide glasses and dense films.", "g_per_cm3": 2.97}, "thermal_conductivity": {"method": "Calculated by the harmonic theory of Allen and Feldman, in r²SCAN+rVV10 without spin, by our plane-wave PAW DFT code. That relaxed the cell's atoms again at its volume, to 0.003 eV/Å, and found its force constants by perturbation theory, at 500 eV and Γ. They were interpolated to 4×4×4 wavevectors, with the long-ranged forces of the Born charges. A mode's diffusivity sums its couplings to the others by the heat flux, and we gave that sum's delta function a Gaussian's standard deviation of 1.4 meV, which is four spacings of the lower half of the modes. The modes have Bose–Einstein statistics, and the structure is frozen at every temperature. Anharmonicity, the long free paths of sound waves, any electrons' heat and a film's interfaces are left out.", "known_error": "It usually reads low, and it failed its check on films. For about 55 bulk oxide glasses at room temperature, it gave a median 0.8 of the measured value, and 0.65 to 1.1 for eight in ten. About a quarter of those were measured as diffusivities, which we multiplied by our own heat capacities. For 19 oxide and nitride films the median was 0.8 too, but that range was 0.5 to 1.6, and it predicted the changes between one laboratory's films no better than assuming none. In–Zn and In–Ga–Zn oxides read 0.45 to 0.75, and no oxide of Hf or Zr could be checked. Other temperatures are nearly unchecked, and the cold values can be much lower still, as Si₃N₄'s was at 100 K.", "at_300_k_w_per_m_k": 1.2, "along_x_y_and_z_at_300_k_w_per_m_k": [1.14, 1.19, 1.27], "by_temperature_w_per_m_k": {"100 K": 0.509, "150 K": 0.775, "200 K": 0.964, "250 K": 1.1, "300 K": 1.2, "400 K": 1.33, "500 K": 1.4, "600 K": 1.45}}, "dielectric_response": {"method": "Perturbation theory in r²SCAN+rVV10 by our DFT code, on a shifted 2×2×2 mesh, with the ions' part from the harmonic modes at Γ. One soft mode can dominate that part in a cell.", "known_error": "These weren't themselves checked against measurements. In 356 oxide cells both constants were a median 2% above those of a method in VASP, whose static constant erred by about 25% against measured oxides. That one was 1.6 to 1.8 times too high for five of nine films with much La or Zr, and only 0.4 to 0.6 of the four highest measured constants, those of Nb₂O₅, SrTa₂O₆, LaLuO₃ and a bismuth borate.", "electronic_dielectric_constant": 3.22, "static_dielectric_constant": 9.31, "mean_born_charges_e": {"Mg": 2.08, "N": -2.25, "O": -1.89, "Si": 3.02}}, "run_times": ["r²SCAN+rVV10 relaxation, perturbation theory with a field and Allen–Feldman sums in our DFT code (104 atoms): 518 s on 16 vCPUs (AMD EPYC)."]}